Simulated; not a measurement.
{"formula": "Al2O3", "space_group": "R-3c", "property": "a dopant's or impurity's charge states, levels and formation energy", "of": {"defect": "Pb on Al's site"}, "series": ["Guests on Al's site in Al2O3 (R-3c)", "Pb on Al's site in different crystals"], "results": {"r²SCAN": {"method": {"name": "r²SCAN supercell at one k-point, searched from several starting structures in PBEsol, corrected for its size, and set against HSE06's band edges, with the energies of the states that are stable or nearly so from a larger supercell of 190 atoms", "program": "VASP 6.6.1 for the supercells and the alignment of the band edges, and our DFT code for the host's permittivities, gap in HSE06 and competing phases, with our own scripts for the search, the relaxations and the size correction", "known_error": "As it's run here, 16 levels of single donors were 0.12 eV from measured ones on average, or 39% of their mean depth. It gave no value for 4 more, which may be the harder ones. The tests of the method as it's run here weren't blind: the calculation, and our rules for which values count, were refined after results on those cases had been seen, though nothing was fitted to them. With earlier builds and no larger supercell, a blind test missed our pass mark on 20 donors, whose depths were 0.15 eV from measured ones on average (75% of the mean depth). Formation energies were checked only for 8 interstitial 3d metals in Si, and were 0.43 eV (16%) from measured ones on average, and mostly too low.", "formation_energies": "They are VASP's, all lowered by 0.16 eV, which is our DFT code's difference from it on single points at a charge of +1, each with its own elements. That is because VASP's PAW files here are lighter."}, "values": {"host_band_gap_in_HSE06_eV": 8.11, "stable_charges": [1, 0, -1], "transition_levels": [{"charges": "+1/0", "above_valence_band_eV": 4.11, "below_conduction_band_eV": 4.0}, {"charges": "0/-1", "above_valence_band_eV": 4.42, "below_conduction_band_eV": 3.69}], "formation_energy_with_fermi_level_at_valence_band_top_eV": {"+1": 0.08, "0": 4.18, "-1": 8.61}, "formation_energy_with_fermi_level_in_mid_gap_eV": 4.13, "growth_for_these_energies": {"favours_the_defect": "most", "chemical_potentials_from_elements_at_0_K_eV": {"Pb": -1.39, "Al": -6.62}, "in_equilibrium_with": ["O₂ gas at 1000 K and 1 bar", "solid PbO from the Materials Project"]}, "unpaired_electrons": {"+1": 0, "0": 1, "-1": 0}, "capture_of_a_carrier": {"charge_before": 0, "captures": "hole", "zero_phonon_line_eV": 4.11, "relaxation_energy_eV": 1.25, "mean_phonon_energy_meV": 75, "huang_rhys_factor": 16.7, "classical_barrier_to_nonradiative_capture_eV": 1.64, "emission_peak_if_radiative_eV": 2.86, "emission_width_at_300_K_eV": 0.76}}, "bader_charges": {"method": "Bader's partition of r²SCAN's density in our DFT code, on VASP's structures and spins, in units of e. They are usually much smaller than formal charges.", "by_the_cell's_charge": {"+1": {"guest": 2.24, "atom_that_it_replaces": 2.6, "nearest_neighbours": [{"element": "O", "count": 6, "mean_charge": -1.54, "in_the_perfect_crystal": -1.73}]}, "0": {"guest": 1.76, "atom_that_it_replaces": 2.6, "nearest_neighbours": [{"element": "O", "count": 6, "mean_charge": -1.6, "in_the_perfect_crystal": -1.73}]}, "−1": {"guest": 1.36, "atom_that_it_replaces": 2.6, "nearest_neighbours": [{"element": "O", "count": 6, "mean_charge": -1.67, "in_the_perfect_crystal": -1.73}]}}}, "second_code": {"method": "Our DFT code repeated the stable states in r²SCAN as single points on VASP's structures and spins, with its own PAW files and its own energies of the elements. It then searched each for a lower electronic state, with the spin free and the atoms held. The structures, the band edges, any change in a larger supercell and any hydrogen-like estimate are taken from the first calculation, so those aren't checked.", "levels_above_valence_band": {"(+1/0)": {"VASP_eV": 4.11, "dft_eV": 4.16, "difference_as_percent_of_the_gap": 0.6}, "(0/−1)": {"VASP_eV": 4.42, "dft_eV": 4.43, "difference_as_percent_of_the_gap": 0.1}}, "formation_energy_from_the_elements_in_mid_gap": {"VASP_eV": 9.52, "dft_eV": 9.36, "difference_as_percent": -1.7}, "search_by_charge": {"+1": "It found no state more than 0.05 eV lower.", "0": "It found no state more than 0.05 eV lower.", "−1": "It found no state more than 0.05 eV lower."}}, "g0w0": {"method": "Our DFT code ran G₀W₀ from r²SCAN, without spin–orbit coupling, on the host's own cell, with a k-mesh of 3×3×3, and on the defect's closed shells, with the supercell's 80 sites and one k-point. A closed shell's quasiparticle gives the level with the atoms held, and our own code corrects that for the cell's size, taking its charge as a point. VASP's energy of the relaxation that follows is added where an electron leaves, and subtracted where one arrives. A level that takes several electrons at once is the mean of its steps. These levels weren't converged in the cell's size or checked against measurements, and a d or f level can depend strongly on the functional from which G₀W₀ starts.", "host's_gap_eV": 9.68, "levels": {"(+1/0)": {"r²SCAN's_level_as_percent_of_HSE06's_gap": 51, "G₀W₀'s_level_above_its_valence_band_eV": 4.71, "as_percent_of_its_gap": 49, "steps": [{"from_charge": 1, "to_charge": 0, "G₀W₀'s_level_with_the_atoms_held_eV": 6.43, "r²SCAN's_relaxation_energy_eV": 1.61, "change_in_a_larger_supercell_eV": -0.11}]}, "(0/−1)": {"r²SCAN's_level_as_percent_of_HSE06's_gap": 55, "G₀W₀'s_level_above_its_valence_band_eV": 4.9, "as_percent_of_its_gap": 51, "steps": [{"from_charge": -1, "to_charge": 0, "G₀W₀'s_level_with_the_atoms_held_eV": 4.0, "r²SCAN's_relaxation_energy_eV": 1.13, "change_in_a_larger_supercell_eV": -0.22}]}}}}, "HSE06": {"method": {"name": "HSE06 supercell at one k-point, with the atoms relaxed from where r²SCAN left them after a search in PBEsol, and corrected for its size, with r²SCAN's changes of energy in a larger supercell of 190 atoms", "program": "Our DFT code, after the semilocal runs in VASP 6.6.1, with our own scripts for the search, the relaxations and the size correction", "known_error": "As it's run here, 19 levels of single donors were 0.10 eV from measured ones on average, or 32% of their mean depth. It gave no value for 1 more, which may be the harder ones. The tests of the method as it's run here weren't blind: the calculation, and our rules for which values count, were refined after results on those cases had been seen, though nothing was fitted to them. With an earlier build of VASP, no larger supercell and the atoms held, a blind test missed our pass mark on 20 donors, whose depths were 0.13 eV from measured ones on average (59% of the mean depth)."}, "values": {"host_band_gap_eV": 8.12, "stable_charges": [1, 0, -1], "transition_levels": [{"charges": "+1/0", "above_valence_band_eV": 4.13, "below_conduction_band_eV": 3.99}, {"charges": "0/-1", "above_valence_band_eV": 4.3, "below_conduction_band_eV": 3.82}], "capture_of_a_carrier": {"charge_before": 0, "captures": "hole", "zero_phonon_line_eV": 4.13, "relaxation_energy_eV": 1.4, "mean_phonon_energy_meV": 77, "huang_rhys_factor": 18.1, "classical_barrier_to_nonradiative_capture_eV": 1.33, "emission_peak_if_radiative_eV": 2.73, "emission_width_at_300_K_eV": 0.82}}}, "DD-RSH-CAM": {"method": {"name": "DD-RSH-CAM supercell at one k-point, with the atoms relaxed from where r²SCAN left them after a search in PBEsol, and corrected for its size, with r²SCAN's changes of energy in a larger supercell of 190 atoms", "program": "Our DFT code, after the semilocal runs in VASP 6.6.1, with our own scripts for the search, the relaxations and the size correction", "known_error": "As it's run here, 20 levels of single donors were 0.15 eV from measured ones on average, or 50% of their mean depth, and mostly too deep. The tests of the method as it's run here weren't blind: the calculation, and our rules for which values count, were refined after results on those cases had been seen, though nothing was fitted to them. With an earlier build of VASP, no larger supercell and the atoms held, a blind test missed our pass mark on 17 donors, whose depths were 0.19 eV from measured ones on average (79% of the mean depth)."}, "values": {"host_band_gap_eV": 9.99, "stable_charges": [1, 0, -1], "transition_levels": [{"charges": "+1/0", "above_valence_band_eV": 5.54, "below_conduction_band_eV": 4.45}, {"charges": "0/-1", "above_valence_band_eV": 5.63, "below_conduction_band_eV": 4.36}], "capture_of_a_carrier": {"charge_before": 0, "captures": "hole", "zero_phonon_line_eV": 5.54, "relaxation_energy_eV": 1.54, "mean_phonon_energy_meV": 79, "huang_rhys_factor": 19.4, "classical_barrier_to_nonradiative_capture_eV": 2.6, "emission_peak_if_radiative_eV": 4.0, "emission_width_at_300_K_eV": 0.86}}}}, "agreement": "The functionals r²SCAN, HSE06 and DD-RSH-CAM agree that this defect can turn positive (a donor level) or negative (an acceptor level), and that it is stable at a charge of +1, 0 and −1. A level counts here however deep it is, and needn't dope the crystal. Of the levels that can be compared, (+1/0) differs most: r²SCAN, HSE06 and DD-RSH-CAM put it 51%, 51% and 55% of the way up their gaps, and differ by 4% of the gap. These results aren't independent: the hybrids start from r²SCAN's structures and spins, or from each other's, and try no other charge, and r²SCAN takes HSE06's band edges.", "formation_energy_from_the_elements_in_mid_gap": {"about": "The guest comes from its element at 0 K, and any atom that it replaces returns to its own, so no compound limits their chemical potentials. The Fermi level is in the middle of HSE06's gap, and each method has its own lowest charge there. The elements have r²SCAN's structures and magnetic orders in each method, but for weak moments and moves worth under 0.05 eV, and any change that r²SCAN found in a larger supercell is added in each. Unless it's noted otherwise, the r²SCAN and rev-vdW-DF2 values are VASP's, shifted by our DFT code's difference from it on single points in r²SCAN. The HSE06 value comes from the same code and supercells as its levels, with no dispersion forces. The rev-vdW-DF2 value comes from single points in VASP on r²SCAN's structures and spins, at each charge within 0.5 eV of the lowest in r²SCAN. HSE06's and rev-vdW-DF2's formation energies haven't been checked against measurements. The charge in mid-gap is +1 in r²SCAN, +1 in HSE06, 0 in rev-vdW-DF2.", "r²SCAN": {"program": "VASP, shifted towards our DFT code", "charge": 1, "energy_eV": 9.36}, "HSE06": {"program": "our DFT code", "charge": 1, "energy_eV": 9.52, "by_charge_with_fermi_level_at_valence_band_top_eV": {"+1": 5.46, "0": 9.59, "−1": 13.88}}, "rev-vdW-DF2": {"program": "VASP, shifted towards our DFT code", "charge": 0, "energy_eV": 9.32}, "agreement": {"on_the_sign": "they agree", "spread_eV": 0.2, "spread_as_percent_of_the_mean_size": 2}}, "explaining_quantities": {"about": "These are for the first supercell, and the charges that came out stable, except those whose energy is only an estimate. Each functional relaxes from the last one's structure, and stops once it's predicted to gain under 8 meV more (16 in r²SCAN, after its first step), so distances may be a few hundredths of an Å off its own minimum, or still the last one's. One k-point can split bonds that should be equal, by as much as 6% for a soft centre in a narrow gap, and so a splitting of that size doesn't show a real distortion. A guest's move off its site may be false too. Orbitals are Kohn–Sham ones at the supercell's one k-point, which misses the band edges, and count from that functional's own valence-band top with no correction for the cell's charge, so they aren't transition levels. The nearest atoms needn't all be bonded.", "host_band_edges_on_r²SCAN's_structure_with_the_mean_potentials_aligned": {"r²SCAN": {"valence_band_top_eV": 0.0, "conduction_band_bottom_eV": 7.15}, "HSE06": {"valence_band_top_eV": -0.88, "conduction_band_bottom_eV": 7.23}}, "host_static_permittivity_in_r²SCAN_principal_values": [9.4, 9.4, 11.4], "r²SCAN": {"moments_and_shares": "within VASP's atomic spheres", "nearest_atoms_of_the_replaced_atom_Å": {"O": [1.86, 1.86, 1.86, 1.97, 1.97, 1.97]}, "by_charge": {"+1": {"nearest_atoms_Å": {"O": [2.01, 2.01, 2.01, 2.19, 2.19, 2.19]}, "guest_off_its_site_Å": 0.18, "largest_move_of_a_host_atom_Å": 0.24, "the_cell's_moment_μB": 0, "highest_filled_orbital": {"eV": -0.12, "percent_on_the_guest": 2}, "lowest_empty_orbital": {"eV": 4.2, "percent_on_the_guest": 40}}, "0": {"nearest_atoms_Å": {"O": [2.08, 2.08, 2.09, 2.35, 2.35, 2.35]}, "guest_off_its_site_Å": 0.36, "largest_move_of_a_host_atom_Å": 0.37, "the_cell's_moment_μB": 1, "moment_on_the_guest_μB": 0.29, "highest_filled_orbital": {"eV": 3.16, "percent_on_the_guest": 37}, "lowest_empty_orbital": {"eV": 3.95, "percent_on_the_guest": 38}}, "-1": {"nearest_atoms_Å": {"O": [2.16, 2.17, 2.17, 2.47, 2.47, 2.48]}, "guest_off_its_site_Å": 0.48, "largest_move_of_a_host_atom_Å": 0.48, "the_cell's_moment_μB": 0, "highest_filled_orbital": {"eV": 3.32, "percent_on_the_guest": 35}, "lowest_empty_orbital": {"eV": 7.94, "percent_on_the_guest": 34}}}}, "HSE06": {"moments_and_shares": "Hirshfeld's and Voronoi's, in our DFT code", "nearest_atoms_of_the_replaced_atom_Å": {"O": [1.86, 1.86, 1.86, 1.97, 1.97, 1.97]}, "by_charge": {"+1": {"nearest_atoms_Å": {"O": [2.01, 2.01, 2.01, 2.18, 2.18, 2.18]}, "guest_off_its_site_Å": 0.16, "largest_move_of_a_host_atom_Å": 0.23, "the_cell's_moment_μB": 0, "highest_filled_orbital": {"eV": -0.11, "percent_on_the_guest": 2}, "lowest_empty_orbital": {"eV": 5.48, "percent_on_the_guest": 34}}, "0": {"nearest_atoms_Å": {"O": [2.09, 2.09, 2.09, 2.33, 2.33, 2.33]}, "guest_off_its_site_Å": 0.34, "largest_move_of_a_host_atom_Å": 0.37, "the_cell's_moment_μB": 1, "moment_on_the_guest_μB": 0.32, "highest_filled_orbital": {"eV": 3.51, "percent_on_the_guest": 33}, "lowest_empty_orbital": {"eV": 5.12, "percent_on_the_guest": 34}}, "-1": {"nearest_atoms_Å": {"O": [2.17, 2.17, 2.17, 2.46, 2.46, 2.46]}, "guest_off_its_site_Å": 0.47, "largest_move_of_a_host_atom_Å": 0.48, "the_cell's_moment_μB": 0, "highest_filled_orbital": {"eV": 3.62, "percent_on_the_guest": 32}, "lowest_empty_orbital": {"eV": 8.94, "percent_on_the_guest": 19}}}}, "DD-RSH-CAM": {"moments_and_shares": "Hirshfeld's and Voronoi's, in our DFT code", "nearest_atoms_of_the_replaced_atom_Å": {"O": [1.86, 1.86, 1.86, 1.97, 1.97, 1.97]}, "by_charge": {"+1": {"nearest_atoms_Å": {"O": [2.01, 2.01, 2.01, 2.16, 2.16, 2.16]}, "guest_off_its_site_Å": 0.15, "largest_move_of_a_host_atom_Å": 0.22, "the_cell's_moment_μB": 0, "highest_filled_orbital": {"eV": -0.1, "percent_on_the_guest": 2}, "lowest_empty_orbital": {"eV": 7.79, "percent_on_the_guest": 35}}, "0": {"nearest_atoms_Å": {"O": [2.09, 2.09, 2.09, 2.32, 2.32, 2.32]}, "guest_off_its_site_Å": 0.32, "largest_move_of_a_host_atom_Å": 0.36, "the_cell's_moment_μB": 1, "moment_on_the_guest_μB": 0.33, "highest_filled_orbital": {"eV": 4.03, "percent_on_the_guest": 36}, "lowest_empty_orbital": {"eV": 7.33, "percent_on_the_guest": 36}}, "-1": {"nearest_atoms_Å": {"O": [2.17, 2.17, 2.18, 2.45, 2.46, 2.46]}, "guest_off_its_site_Å": 0.46, "largest_move_of_a_host_atom_Å": 0.48, "the_cell's_moment_μB": 0, "highest_filled_orbital": {"eV": 4.09, "percent_on_the_guest": 35}, "lowest_empty_orbital": {"eV": 10.93, "percent_on_the_guest": 17}}}}}, "structure": {"host": {"relaxed_in": "r²SCAN", "relaxed_by": "our DFT code", "cell": {"a": 4.759, "c": 12.996}, "sites": [["Al", "12c", 0, 0, 0.1481], ["O", "18e", 0.3064, 0, 0.25]], "starting_structure": "a measured one from the Crystallography Open Database"}, "defect_in_r²SCAN": {"supercell_vectors_Å": [[-4.759, -8.244, 0.0], [-9.519, 0.0, 0.0], [-4.759, -2.748, -8.664]], "the_16_nearest_atoms_from_the_guest_by_charge_Å": {"+1": [["O", -1.88, 0.1, -0.7], ["O", 1.04, 1.58, -0.7], ["O", 0.86, -1.68, -0.7], ["O", -0.81, 1.29, 1.57], ["O", -0.71, -1.35, 1.57], ["O", 1.53, 0.06, 1.57], ["Al", 0.0, 0.0, 2.87], ["Al", -2.47, 1.41, 0.69], ["Al", 0.02, -2.85, 0.69], ["Al", 2.46, 1.44, 0.69], ["O", -1.64, 2.61, -0.65], ["O", -1.44, -2.73, -0.65], ["O", 3.09, 0.12, -0.65], ["Al", -2.43, -1.43, -1.55], ["Al", -0.01, 2.82, -1.55], ["Al", 2.46, -1.4, -1.55]], "0": [["O", 1.1, 1.69, -0.51], ["O", -2.02, 0.1, -0.51], ["O", 0.92, -1.81, -0.51], ["O", -0.82, 1.3, 1.77], ["O", 1.54, 0.06, 1.77], ["O", -0.72, -1.37, 1.77], ["Al", -2.45, 1.39, 0.87], ["Al", 2.43, 1.42, 0.87], ["Al", 0.02, -2.82, 0.87], ["Al", 0.0, 0.0, 2.97], ["O", -0.72, 1.46, -2.59], ["O", -0.91, -1.36, -2.59], ["O", 1.63, -0.11, -2.59], ["O", -1.64, 2.61, -0.47], ["O", 3.09, 0.12, -0.47], ["O", -1.44, -2.73, -0.47]], "-1": [["O", 1.15, 1.79, -0.38], ["O", -2.13, 0.1, -0.38], ["O", 0.97, -1.91, -0.38], ["O", -0.84, 1.31, 1.92], ["O", 1.56, 0.06, 1.92], ["O", -0.72, -1.39, 1.92], ["O", -0.73, 1.46, -2.46], ["O", 1.64, -0.11, -2.46], ["Al", 2.4, 1.42, 0.99], ["Al", -2.43, 1.37, 0.99], ["O", -0.91, -1.37, -2.47], ["Al", 0.03, -2.8, 0.99], ["Al", 0.0, 0.0, 3.04], ["Al", 0.0, 2.83, -1.22], ["Al", 2.45, -1.42, -1.22], ["Al", -2.45, -1.42, -1.22]]}}}, "notes": {"on all the methods": ["Charges from +1 to −1 were calculated, in a supercell of 80 atoms whose images lie 9.5 Å apart. There, at one mean-value k-point, away from Γ, VASP relaxed 25 defect structures with PBEsol, and then, with r²SCAN, the best at each charge that the defect held. A relaxation stops, often at its first step in the second functional, once it is predicted to gain under 4 meV more in the first or 8 meV in the second (16 after its first step), and that gain is counted. One that runs out of steps may have up to 50 meV left. The size correction (after Kumagai and Oba) uses a static permittivity of 9.4 to 11.4 by axis. Of the structures in PBEsol, 12 began from random distortions, at charges of +1, 0 and −1. Where PBEsol left other forms near the best there, the lowest few were relaxed in r²SCAN too. That stage found no clearly lower state that is counted.", "Spin–orbit coupling is left out, and could move a level in the 6p shell of Pb by half an eV or more, though hardly one in its 6s shell.", "Only the nearest neighbours are listed, so longer bonds may be left out.", "Every value leaves out spin–orbit coupling, which in r²SCAN hardly changes the host's gap.", "The host was relaxed with its symmetry kept. On a coarser k-mesh that both codes took, VASP's gap with the supercell's PAW files differs from our DFT code's in HSE06 by −0.025 eV (−0.3%), and in DD-RSH-CAM by −0.117 eV (−1.2%). The conduction-band bottom is set by our DFT code's gap, so depths below it from VASP's cells would change by as much against VASP's own.", "DD-RSH-CAM's share of exact exchange comes from the electronic permittivity in r²SCAN, and wasn't made self-consistent. Fitted to the screening in the random-phase approximation on r²SCAN's bands, its inverse range is 1.56 Å⁻¹.", "The search can still miss a lower structure. In 91 settled defects of a random sample, twelve further random starting structures at each charge that they held lowered the least energy at some Fermi level by over 0.1 eV in 11, in r²SCAN's first supercell. The median of those falls was 0.4 eV (17% of the gap), and the largest 1.9 eV. Counting unstable charges too, 27 of 424 states fell by over 0.1 eV. This record's values include no such further random structures.", "To scale any error here, 0.1 eV is 1.2% of this crystal's gap in HSE06. The tests and other runs of ours that the methods' notes cite mostly used earlier builds of the programs."], "on r²SCAN": ["Aligned by the mean electrostatic potential, HSE06's valence-band top lies 0.88 eV below r²SCAN's, and its conduction-band bottom 0.07 eV above r²SCAN's, whose gap is 7.15 eV with the supercell's settings. Unless it is said below, a deep level stays put while those edges move, so its depth changes by that edge's shift.", "With r²SCAN, VASP also relaxed the states that are stable or nearly so in a larger supercell, of 190 atoms whose images lie 12.7 Å apart, and corrected them likewise. That changed their energies by −0.03 eV at +1, −0.14 eV at 0 and −0.36 eV at −1. The results include those changes, while the structures and the relaxation that follows a capture are the first cell's. Any other charge takes the change of the nearest one that was repeated. Counting from the valence-band top, the first cell alone gave (+1/0) at 4.22 eV; (0/−1) at 4.65 eV. A still larger cell might move (+1/0) and (0/−1) by up to as much again, either way.", "At a charge of +1, it has 6 O at 2.01 to 2.19 Å, where Al had 6 O at 1.86 to 1.97 Å. At a charge of 0, with one unpaired electron and 80% of the atoms' spin on one Pb and three O, it has 6 O at 2.08 to 2.35 Å, where Al had 6 O at 1.86 to 1.97 Å, and lies 0.4 Å off the site. At a charge of −1, it has 6 O at 2.16 to 2.48 Å, where Al had 6 O at 1.86 to 1.97 Å, and lies 0.5 Å off the site.", "At a charge of 0 the defect can capture a hole from the valence-band top, which frees 4.11 eV. The atoms then move, by 2.8 amu^½ Å in mass-weighted distance, and give 1.25 eV to phonons, so the emission peaks at 2.86 eV. Of that relaxation, 0.46 eV is the correction for the cell's size, mostly for the ions' polarisation beyond it. The motion and its forces are only those within the cell. By the forces that set off that motion, the phonons' mean energy is 75 meV, and so the Huang–Rhys factor is 17. That makes the band 0.72 eV wide at half its height in the cold, and 0.76 eV at 300 K. The two states' parabolas cross 1.6 eV up, which is the classical barrier to capture without light. Any error in HSE06's gap passes into these energies. Stiff modes rule the phonons' mean energy, so the Huang–Rhys factor is a lower bound. The hole is taken from its band's edge, though by this method it first traps itself in this crystal, by 0.80 eV, which would lower the zero-phonon line by as much. In our tests of an earlier version of this method in GaN, emission peaks were 0.15 to 0.9 eV too low, or 4 to 26% of its gap.", "O₂ is taken as no richer than at 1000 K and 1 bar, and all else is at 0 K.", "HSE06 often makes so wide a gap too narrow, by a few tenths of an eV or, in the widest, by over 2 eV, so levels may lie further from one edge or both than is given, and one just inside the true gap may be missed. The edges' error also passes into the formation energies of charged states, and of those with a shallow or localised carrier.", "The chemical potentials rest on energies at 0 K in r²SCAN, by our DFT code, of the elements, the host and any competing phases, each relaxed within its symmetry and searched for lower magnetic states in small cells. Those phases were picked from lists of known and predicted crystals by earlier calculations and learned potentials' estimates, so one may have been missed. Unmeasured cells that seem to be only the host with a little of the guest weren't counted."], "on HSE06": ["Our DFT code then relaxed the perfect cell and three of the defect's structures in HSE06, on the same lattice. The perfect cell's atoms hardly moved. The valence-band top and the gap of 8.12 eV are HSE06's by our DFT code for the crystal's own cell, whose atoms were relaxed likewise, but on a k-mesh and with its symmetry kept. That widened the gap by 0.01 eV.", "At each structure's end our DFT code searched for a lower electronic state, with the net spin free. The atoms were held in that search, so it can miss a state that is lower only once they have moved. For the states that count it found none more than 0.03 eV lower.", "With r²SCAN, VASP also relaxed the states that are stable or nearly so in a larger supercell, of 190 atoms whose images lie 12.7 Å apart, and corrected them likewise. That changed their energies by −0.03 eV at +1, −0.14 eV at 0 and −0.36 eV at −1. HSE06 wasn't run in that cell, and its energies at those charges are given the same changes. A still larger cell might move a level by up to as much again, either way. Any other charge takes the change of the nearest one that was repeated.", "As the Fermi level rises through the gap, the defect's charge goes from +1 to 0, then −1. (+1/0) lies 4.13 eV above the valence-band top and 3.99 eV below the conduction-band bottom. (0/−1) lies 4.30 eV above the valence-band top and 3.82 eV below the conduction-band bottom.", "Counting from the valence-band top, the study from r²SCAN's energies, in HSE06's gap of 8.11 eV on r²SCAN's structure, has (+1/0) at 4.11 eV; (0/−1) at 4.42 eV.", "At a charge of +1, it has 6 O at 2.01 to 2.18 Å, where Al had 6 O at 1.86 to 1.97 Å. At a charge of 0, with one unpaired electron and 76% of the atoms' spin on one Pb and three O, it has 6 O at 2.09 to 2.33 Å, where Al had 6 O at 1.86 to 1.97 Å, and lies 0.3 Å off the site. At a charge of −1, it has 6 O at 2.17 to 2.46 Å, where Al had 6 O at 1.86 to 1.97 Å, and lies 0.5 Å off the site.", "The defect's own relaxation in HSE06 gained 0.01 eV at +1, 0.01 eV at 0 and 0.01 eV at −1.", "At a charge of 0 the defect can capture a hole from the valence-band top, which frees 4.13 eV. The atoms then move, by 2.8 amu^½ Å in mass-weighted distance, and give 1.40 eV to phonons, so the emission peaks at 2.73 eV. Of that relaxation, 0.47 eV is the correction for the cell's size, mostly for the ions' polarisation beyond it. The motion and its forces are only those within the cell. By the forces that set off that motion, the phonons' mean energy is 77 meV, and so the Huang–Rhys factor is 18. That makes the band 0.78 eV wide at half its height in the cold, and 0.82 eV at 300 K. The two states' parabolas cross 1.3 eV up, which is the classical barrier to capture without light. Any error in HSE06's gap passes into these energies. Stiff modes rule the phonons' mean energy, so the Huang–Rhys factor is a lower bound. This hybrid's light, as it's calculated here, wasn't checked against measurement.", "The charge 0 is stable by only 0.08 eV, which is within this method's error, so it may not be stable at all. HSE06 often makes so wide a gap too narrow, by a few tenths of an eV or, in the widest, by over 2 eV, so levels may lie further from one edge or both than is given, and one just inside the true gap may be missed."], "on DD-RSH-CAM": ["Our DFT code then relaxed the perfect cell and three of the defect's structures in DD-RSH-CAM, on the same lattice. The perfect cell's atoms hardly moved. The valence-band top and the gap of 9.99 eV are DD-RSH-CAM's by our DFT code for the crystal's own cell, whose atoms were relaxed likewise, but on a k-mesh and with its symmetry kept. That widened the gap by 0.01 eV. DD-RSH-CAM's share of exact exchange falls from 100% at short range to 32% at long range, which is the inverse of the crystal's electronic permittivity, and is half way between at 0.3 Å.", "At each structure's end our DFT code searched for a lower electronic state, with the net spin free. The atoms were held in that search, so it can miss a state that is lower only once they have moved. For the states that count it found none more than 0.03 eV lower.", "With r²SCAN, VASP also relaxed the states that are stable or nearly so in a larger supercell, of 190 atoms whose images lie 12.7 Å apart, and corrected them likewise. That changed their energies by −0.03 eV at +1, −0.14 eV at 0 and −0.36 eV at −1. DD-RSH-CAM wasn't run in that cell, and its energies at those charges are given the same changes. A still larger cell might move a level by up to as much again, either way. Any other charge takes the change of the nearest one that was repeated.", "As the Fermi level rises through the gap, the defect's charge goes from +1 to 0, then −1. (+1/0) lies 5.54 eV above the valence-band top and 4.45 eV below the conduction-band bottom. (0/−1) lies 5.63 eV above the valence-band top and 4.36 eV below the conduction-band bottom.", "Counting from the valence-band top, the study from r²SCAN's energies, in HSE06's gap of 8.1 eV, has (+1/0) at 4.11 eV; (0/−1) at 4.42 eV. That puts (+1/0) 4.00 eV and (0/−1) 3.69 eV below HSE06's conduction-band bottom.", "At a charge of +1, it has 6 O at 2.01 to 2.16 Å, where Al had 6 O at 1.86 to 1.97 Å. At a charge of 0, with one unpaired electron and 78% of the atoms' spin on one Pb and three O, it has 6 O at 2.09 to 2.32 Å, where Al had 6 O at 1.86 to 1.97 Å, and lies 0.3 Å off the site. At a charge of −1, it has 6 O at 2.17 to 2.46 Å, where Al had 6 O at 1.86 to 1.97 Å, and lies 0.5 Å off the site.", "The defect's own relaxation in DD-RSH-CAM gained 0.03 eV at +1, 0.02 eV at 0 and 0.02 eV at −1.", "At a charge of 0 the defect can capture a hole from the valence-band top, which frees 5.54 eV. The atoms then move, by 2.8 amu^½ Å in mass-weighted distance, and give 1.54 eV to phonons, so the emission peaks at 4.00 eV. Of that relaxation, 0.48 eV is the correction for the cell's size, mostly for the ions' polarisation beyond it. The motion and its forces are only those within the cell. By the forces that set off that motion, the phonons' mean energy is 79 meV, and so the Huang–Rhys factor is 19. That makes the band 0.82 eV wide at half its height in the cold, and 0.86 eV at 300 K. The two states' parabolas cross 2.6 eV up, which is the classical barrier to capture without light. Any error in DD-RSH-CAM's gap passes into these energies. Stiff modes rule the phonons' mean energy, so the Huang–Rhys factor is a lower bound. This hybrid's light, as it's calculated here, wasn't checked against measurement.", "The charge 0 is stable by only 0.04 eV, which is within this method's error, so it may not be stable at all. In our tests on oxides of Zn, Cd or main-group metals, DD-RSH-CAM's gap was usually wider than the measured one, in nine of them by 0.7 eV on average. So this gap may be too wide, and levels may lie nearer one edge or both than is given."]}, "run_times": ["HSE06 single point, with a search for lower states, in our DFT code (80 atoms): 145 s on 8 vCPUs (AMD EPYC).", "HSE06 relaxation, with a search for lower states, in our DFT code (80 atoms): 60 s on 8 vCPUs (AMD EPYC).", "HSE06 band edges of the host in our DFT code (10 atoms): 10 s on 16 vCPUs (AMD EPYC).", "HSE06 relaxation of the host's own cell in our DFT code (10 atoms): 27 s on 8 vCPUs (Intel Xeon).", "HSE06 band edges of the host in our DFT code (10 atoms): 23 s on 8 vCPUs (AMD EPYC).", "HSE06 relaxation, with a search for lower states, in our DFT code, 3 runs (80 atoms): 15 to 26 s each on one H200.", "DD-RSH-CAM single point, with a search for lower states, in our DFT code (80 atoms): 190 s on 8 vCPUs (AMD EPYC).", "DD-RSH-CAM relaxation, with a search for lower states, in our DFT code (80 atoms): 142 s on 8 vCPUs (AMD EPYC).", "DD-RSH-CAM band edges of the host in our DFT code (10 atoms): 16 s on 16 vCPUs (AMD EPYC).", "DD-RSH-CAM relaxation of the host's own cell in our DFT code (10 atoms): 128 s on 8 vCPUs (Intel Xeon).", "DD-RSH-CAM band edges of the host in our DFT code (10 atoms): 110 s on 8 vCPUs (Intel Xeon).", "DD-RSH-CAM relaxation, with a search for lower states, in our DFT code, 3 runs (80 atoms): 24 to 33 s each on one H200.", "HSE06 single point, with a search for lower states, in our DFT code (80 atoms): 10 s on one H200.", "DD-RSH-CAM single point, with a search for lower states, in our DFT code (80 atoms): 15 s on one H200.", "HSE06 single point of a reference in our DFT code, 2 runs (1 atoms): 11 to 18 s each on 8 vCPUs (AMD EPYC).", "r²SCAN single point, with a search for lower states, in our DFT code, 4 runs (80 atoms): 37 to 70 s each on 8 vCPUs (AMD EPYC, Intel Xeon).", "r²SCAN single point of a reference in our DFT code, 2 runs (1 atoms): 3 to 4 s each on 8 vCPUs (AMD EPYC).", "G₀W₀ of the host in our DFT code (10 atoms): 29 s on 16 vCPUs (Intel Xeon).", "G₀W₀ of a doped supercell in our DFT code, 2 runs (80 atoms): 48 to 115 s each on 16 vCPUs (Intel Xeon)."]}